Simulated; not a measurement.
{"fragment": "SiH3CH3", "formula": "SiCH6", "covered_by": "CO*, 4 in the cell, or 3.0 a nm²", "face": "Mo₃Si(110)", "about": "Part of a network of reactions for the thermal atomic layer deposition of Mo3Si on itself. The slab was cut from the crystal at rev-vdW-DF2's lattice (a = 4.891 Å), and is 6.7 Å thick, with its lowest 44% of atoms held and Si outermost. In rev-vdW-DF2 it had the lowest surface energy of 15 endings of 5 low-index faces that aren't polar, each in its smallest cell, at chemical potentials midway between those of the film's equilibria with its two neighbouring solids. In rev-vdW-DF2's tests of this slab with Cl, CO and an adatom, a finer k-mesh than the energies' moved an energy of adsorption by up to 0.008 eV (0.5%), a wider cell (where the site was the same) by 0.005 eV (0.3%), and more held layers by 0.05 eV (3.1%), where the percentages are of those energies' mean size.", "method": "Plane-wave PAW DFT in our DFT code. rev-vdW-DF2 made the structures and vibrations, from starts that learned potentials proposed, and r²SCAN+rVV10, optB88-vdW and RPBE are single points on those structures. optB88-vdW is close kin to rev-vdW-DF2, so their agreement shows little. RPBE has no dispersion, so it binds large fragments too weakly, to the slab and to each other. A star marks what is adsorbed. Energies are electronic, with no zero-point energy unless they say so. PET-MAD ran with D3 dispersion. The slab is Mo48Si24, with its lowest 32 atoms held, in a cell of 1.35 nm² by 27.5 Å, with a dipole correction. Its k-mesh is 2×2 shifted for structures and 3×3 shifted for energies, which are extrapolated from a Gaussian smearing of 0.2 eV. Each energy had a search for lower electronic states. rev-vdW-DF2's also tested for a magnet, and the other methods have spin only where it found one. In a bond or a structure the slab's atoms are marked (s) and the layer's (l), and z is from the slab's highest atom under the layer alone. Atoms count as bonded within 1.22 times the sum of their covalent radii plus 0.1 Å, and hollows of different stacking aren't told apart. Wavenumbers are with the slab held still, so by the reduced mass the stretch of a bond to one of its atoms is too low, by up to about half where that atom is much the lighter. The layer is held still too, so the stretch of a heavy atom's bond to one of its light atoms can be several times too low. The layer's copies are spectators, and whatever the equation names is added to them. Every structure has that same count, which stay whole on the slab but are arranged anew, and its energy is taken against the layer alone, as its own search arranged it, which needn't be the lowest way. What is added can squeeze the spectators into the rest of a small cell, which can cost more than on a wide face at this coverage. Only a metal atom that is added, bare or in a complex, may bond to spectators, and not if one of its ligands is their like. Any other bond to one counts as another species, and so as another step. Whether such a layer would form, or last at a process's temperature, isn't tested here.", "the_layer_alone_in_rev-vdW-DF2": {"copies_by_their_bonds": {"C to 1 Mo": 4}}, "known_errors": ["Against 9 binding energies of H, O and small molecules on Ru, Rh and Ir, derived from measurements, the mean absolute error was 0.33 eV (29% of the mean size) in rev-vdW-DF2, 0.49 (43%) in r²SCAN+rVV10, 0.33 (29%) in optB88-vdW and 0.29 (25%) in RPBE. In rev-vdW-DF2, all of them were too strong. RPBE's error is mostly that of NH₃ and two alkanes, which it binds too weakly or not at all. In rev-vdW-DF2, 7 differences between them of over 0.2 eV (0.61 on average) were 25% off, and 100% had the right sign. So rev-vdW-DF2 missed our pass mark (0.2 eV and 25%, with differences under 50% off and 85% right in sign). Trends between faces are barely tested. No measured case had a halogen, a precursor or a large ligand, or was on Mo or a compound.", "That check is of clean faces. Among spectators only two values were checked, water's binding among O on Ru and CO's barrier to burning among O on Rh (with 0.44 of a layer, against the measured 0.5), and the mean absolute error was 0.18 eV (20% of the mean size) in rev-vdW-DF2, 0.33 (37%) in r²SCAN+rVV10, 0.18 (21%) in optB88-vdW and 0.27 (30%) in RPBE. These are too few for a pass.", "A lower arrangement may exist. A fragment that is no step's reactant has seldom had such a start.", "Of 161 random states and tops on covered faces, a search twice as long from another seed found one lower by over 0.1 eV for 29 (18%), by 1.12 eV at most, and only a higher one for 25. It found one for 1 of the 2 that had none.", "In 14 random cases with no spin in the narrower cells, VASP's r²SCAN+rVV10 gave the saddles' heights over their two ends within 0.008 eV of this program's on average (1.0% of their mean size), and 0.04 eV at worst."], "search": "The learned potential PET-MAD relaxed 56 starts, and then 32 changes to the lowest. The starts brought the free molecule down onto the layer or into a hole in it, or took its poses from the clean face, so a lower form may lie behind a barrier. Another learned potential relaxed the lowest again. DFT relaxed 5 of the proposed structures.", "reaction": "SiH3CH3(g) → SiH3CH3*", "its_energy_eV": {"covered": {"rev-vdW-DF2": -1.4, "r²SCAN+rVV10": -1.51, "optB88-vdW": -1.28, "RPBE": -0.7, "range": "0.81 eV, 66% of their mean size (0.23 eV without RPBE)", "signs": "agree"}, "clean": {"rev-vdW-DF2": -1.43, "r²SCAN+rVV10": -1.54, "optB88-vdW": -1.3, "RPBE": -0.75}}, "rise_from_the_clean_face_eV": {"rev-vdW-DF2": 0.03, "r²SCAN+rVV10": 0.03, "optB88-vdW": 0.02, "RPBE": 0.05, "range": "0.03 eV, of values near zero (0.01 eV without RPBE)", "signs": "too near zero to tell"}, "entrance": "PET-MAD pressed the molecule through the layer onto the slab and lifted it off in several ways, and DFT relaxed only the highest point of the lowest one or two, with the height of its centre held and springs that keep its bonds from stretching far, which can raise it. A point whose layer then moved by over 0.8 Å is passed over, so the easiest way in may be lower. It lay 3.6 Å from the slab, and at -0.14 eV against the free molecule in rev-vdW-DF2. So no clear barrier over the gas was seen, but the potential may hide one further in.", "in_rev-vdW-DF2": {"bonded": "Si to 2 Mo and 2 Si; H to 1 Mo (×2)", "bonded_on_the_clean_face": "Si to 2 Mo and 2 Si; H to 1 Mo (×2)", "bonds_to_the_slab_Å": {"Si5–Mo(s)": [2.67, 2.69], "Si5–Si(s)": [2.8, 2.8], "H6–Mo(s)": [1.81], "H8–Mo(s)": [1.82]}, "own_bonds_Å": {"C1–H2": 1.1, "C1–H3": 1.1, "C1–H4": 1.1, "C1–Si5": 1.89, "Si5–H6": 1.71, "Si5–H7": 1.5, "Si5–H8": 1.71}, "bader_charge_e": -0.26, "bader_charges_e": {"C1": -0.7, "H2": 0.03, "H3": 0.03, "H4": 0.02, "Si5": 2.05, "H6": -0.52, "H7": -0.64, "H8": -0.53}, "work_function_eV": {"the_layer_alone": 5.27, "with_it": 5.02}, "wavenumbers_cm-1": "83 95 107 196 207 253 534 621 656 688 738 759 887 1103 1154 1235 1392 1396 1529 1563 2075 2936 3016 3026", "to_the_nearest_spectators_Å": ["Si5–C(l) 3.80", "H6–C(l) 4.69", "H8–C(l) 4.84"], "structure_Å": "C1 0.00 0.00 3.11; H2 0.93 -0.07 3.70; H3 -0.84 -0.22 3.78; H4 -0.11 1.03 2.75; Si5 0.06 -1.32 1.77; H6 -1.61 -1.36 1.41; H7 0.16 -2.60 2.54; H8 1.72 -1.33 1.37; Mo(s) -1.50 -1.43 -0.40; Mo(s) 1.60 -1.20 -0.44; Si(s) 0.06 -3.45 -0.05; Si(s) -0.03 0.79 -0.06; C(l) 2.44 -4.28 1.57; C(l) -5.44 1.35 1.60; C(l) 5.65 -4.14 1.61"}, "run_times": ["a search for a fragment's layers with the learned potential PET-MAD (112 atoms): 2,717 s on 16 vCPUs (AMD EPYC).", "anneals by molecular dynamics, and relaxations with a learned potential, and not DFT (80 atoms): 145 s on one shared H100.", "relaxations with a learned potential, and not DFT, 2 runs (80 to 88 atoms): 1 to 2 s each on one shared H100.", "rev-vdW-DF2 relaxation of a slab in our DFT code, 10 runs (80 to 88 atoms): 59 to 527 s each on 16 vCPUs (AMD EPYC, Intel Xeon).", "rev-vdW-DF2 single point on a slab in our DFT code, with a search for lower electronic states, 5 runs (80 to 88 atoms): 101 to 912 s each on 16 vCPUs (AMD EPYC, Intel Xeon).", "a search for a fragment's poses with the learned potential PET-MAD (80 atoms): 609 s on 16 vCPUs (AMD EPYC).", "a search for a fragment's poses among spectators with the learned potential PET-MAD (88 atoms): 401 s on 16 vCPUs (AMD EPYC).", "r²SCAN+rVV10 single point on a slab in our DFT code, with a search for lower electronic states, 3 runs (80 to 88 atoms): 187 to 239 s each on 16 vCPUs (AMD EPYC, Intel Xeon).", "optB88-vdW single point on a slab in our DFT code, with a search for lower electronic states, 3 runs (80 to 88 atoms): 81 to 124 s each on 16 vCPUs (AMD EPYC, Intel Xeon).", "RPBE single point on a slab in our DFT code, with a search for lower electronic states, 3 runs (80 to 88 atoms): 49 to 54 s each on 16 vCPUs (AMD EPYC).", "rev-vdW-DF2 force constants of an adsorbate by finite differences in our DFT code, 2 runs (88 atoms): 354 to 972 s each on 16 vCPUs (AMD EPYC, Intel Xeon).", "rev-vdW-DF2 relaxation with a molecule's height held in our DFT code, with the learned potential PET-MAD choosing the steps, 2 runs (88 atoms): 275 to 277 s each on 16 vCPUs (Intel Xeon)."]}